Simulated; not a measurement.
{"formula": "BaYb2CoO5", "space_group": "Pnma", "property": "Bader charges", "method": {"name": "r²SCAN+U (U = 2.3 eV on Co), with Bader's analysis of the density", "program": "our DFT code", "known_error": "In our tests on over 100 crystals, our DFT code's and VASP's mean charges of an element differed by 0.01 e in the median, and by about 0.3 e at most, in perchlorates, where our DFT code's match a calculation with all the electrons."}, "notes": ["A Bader charge is not an oxidation state: in a salt it's usually smaller, and in an alloy it also counts how the atoms share the space.", "Our own script averages the atoms' charges, and gives any maximum of the density on a bond between two like atoms of a non-metal or metalloid to those atoms.", "The values leave out spin–orbit coupling.", "The remaining notes are on the crystal's structure and ground state.", "r²SCAN binds trivalent Yb too weakly, by about 0.6 eV for each Yb atom beyond its usual error, and divalent YbCl₂ by 0.4, in our tests against measurement. It also puts Yb's filled 4f levels too high, which narrows the gap of a compound of divalent Yb or closes it.", "Beside the open 4f shell of trivalent Ce, Eu or Yb, the gap in r²SCAN+U usually opens at the 4f levels, and was 4 to 8 times too narrow in our tests on five oxides.", "r²SCAN+U can choose the wrong magnetic order, or give one to a crystal that really has none."], "caution": "The crystal's structure or ground state is in some doubt; see the notes after the results.", "values": {"mean_charges_e": {"Ba": 1.54, "Yb": 2.09, "Co": 1.27, "O": -1.4}, "mean_basin_volumes_Å3": {"Ba": 22.3, "Yb": 11.9, "Co": 9.6, "O": 12.9}}, "structure": {"cell": {"a": 12.169, "b": 5.638, "c": 7.015}, "sites": [["Ba", "4c", 0.0996, 0.25, 0.0711], ["Yb", "4c", 0.2104, 0.25, 0.6186], ["Yb", "4c", 0.4266, 0.25, 0.8963], ["Co", "4c", 0.3456, 0.25, 0.2982], ["O", "4c", 0.3971, 0.25, 0.5758], ["O", "8d", 0.0662, 0.5015, 0.666], ["O", "8d", 0.2257, 0.5009, 0.3627]], "relaxed_in": "r²SCAN+U (U = 2.3 eV on Co)", "starting_structure": "a measured one from the Crystallography Open Database"}, "ground_state": {"method": "r²SCAN+U", "program": "our DFT code", "energy_above_hull_meV_per_atom": 0, "magnetic_order": "ferrimagnetic", "kind_of_order_is_decided_in_this_method": false}, "notes_on_the_results": {"notes": ["The remaining notes are on the crystal's structure and ground state.", "Learned potentials relaxed some other structures of this formula and put them higher, and DFT didn't calculate them, so one may still be lower.", "The magnetic order is undecided, since the lowest states are too close to rank with confidence.", "The ground state's band edges weren't searched for again with spin–orbit coupling, so its gap with that may be too wide."]}, "run_times": {"this_property": ["Our DFT code, r²SCAN+U single point with Bader charges (36 atoms, 180 k-points, spin-polarised): 8.0 min on 16 vCPUs (AMD EPYC)."]}}